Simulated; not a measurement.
{"formula": "Cs8HfMo6O24", "space_group": "C2/m", "property": "band gap under pressure", "method": {"name": "r²SCAN, from cells of slightly less and more volume with the shape and atoms relaxed, at 0 K", "program": "dft", "known_error": "In our tests of r²SCAN on nine mostly stiff crystals without moments, the gap's dE/d ln V was on average 1.0 eV from the measured one and its dE/dP 7 meV per GPa, though a soft crystal's error per GPa can be many times that."}, "notes": ["The slopes leave out spin–orbit coupling, which can change them.", "The remaining notes are on the crystal's structure and ground state.", "In a wide-gap oxide of Ti, V, Nb, Ta, Mo or W, the gap in r²SCAN is typically 0 to 15% below the measured edge of absorption, by our tests."], "caution": "Some of these results are doubtful; see the notes after them.", "structure": {"cell": {"a": 10.402, "b": 19.479, "c": 8.347, "beta": 108.91}, "sites": [["Cs", "4g", 0, 0.3357, 0], ["Cs", "4i", 0.2121, 0, 0.1489], ["Cs", "8j", 0.1916, 0.3268, 0.6111], ["Hf", "2c", 0, 0, 0.5], ["Mo", "4i", 0.379, 0, 0.7036], ["Mo", "8j", 0.1011, 0.1535, 0.7815], ["O", "4i", 0.2095, 0, 0.5386], ["O", "4i", 0.3528, 0, 0.899], ["O", "8j", 0.0096, 0.2238, 0.2742], ["O", "8j", 0.0141, 0.0741, 0.6849], ["O", "8j", 0.0256, 0.4277, 0.3126], ["O", "8j", 0.1691, 0.1453, 0.0022], ["O", "8j", 0.2341, 0.171, 0.7039]], "relaxed_in": "r²SCAN", "starting_structure": "a calculated one from the Materials Cloud three-dimensional crystals database, as copied in the data set Massive Atomic Diversity"}, "values": {"gap_slope_with_pressure_meV_per_GPa": 8.0, "gap_slope_with_log_volume_eV": -0.19, "least_direct_gap_slope_with_log_volume_eV": -0.28, "hydrostatic_bulk_modulus_GPa": 24.2}, "ground_state": {"method": "r²SCAN", "program": "dft", "energy_above_hull_meV_per_atom": 0, "band_gap_eV": 4.49, "band_gap_with_spin_orbit_eV": 4.49, "magnetic_order": "none"}, "notes_on_the_results": {"notes": ["With 2% less and more volume (steps of 0.02 in ln V), and the shape and atoms relaxed, the pressure changes by +0.52 and −0.44 GPa, which is a bulk modulus of 24.2 GPa. Each 1% of volume changes a by 0.42%, b by 0.35% and c by 0.33%, and the angles too.", "The r²SCAN gap changes by +5 meV when squeezed and by −3 meV when stretched, so dE/d ln V is −0.19 eV and dE/dP is 8.0 meV per GPa.", "The least direct gap changes by +6 meV when squeezed and by −5 meV when stretched, so its dE/d ln V is −0.28 eV and its dE/dP is 11.6 meV per GPa.", "A slope of under 1 eV in the volume is within the method's error, so even its sign is unsure."]}, "run_times": {"this_property": ["r²SCAN relaxation in a fixed cell, 7 runs (39 atoms, 48 k-points): from 16 s (1 step) to 1.8 min (6 steps) on 16 vCPUs, summing to 6.6 min.", "r²SCAN single point with band energies, 3 runs (39 atoms, bands at 22 k-points): from 14 s (20 k-points) to 17 s (12 k-points) on 16 vCPUs (AMD EPYC), summing to 47 s.", "Together these used 2.0 vCPU-hours."]}}